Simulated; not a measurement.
{"formula": "SrCaAuP", "space_group": "F-43m", "property": "band gap under pressure", "method": {"name": "r²SCAN, from cells of slightly less and more volume with the shape and atoms relaxed, at 0 K", "program": "dft", "known_error": "In our tests of r²SCAN on nine mostly stiff crystals without moments, the gap's dE/d ln V was on average 1.0 eV from the measured one and its dE/dP 7 meV per GPa, though a soft crystal's error per GPa can be many times that."}, "notes": ["The slopes leave out spin–orbit coupling, which can change them."], "caution": "Some of these results are doubtful; see the notes after them.", "structure": {"cell": {"a": 7.328}, "sites": [["Sr", "4a", 0, 0, 0], ["Ca", "4b", 0.5, 0.5, 0.5], ["Au", "4c", 0.25, 0.25, 0.25], ["P", "4d", 0.75, 0.75, 0.75]], "relaxed_in": "r²SCAN", "starting_structure": "a calculated one from the Alexandria database"}, "values": {"gap_slope_with_pressure_meV_per_GPa": -17.6, "gap_slope_with_log_volume_eV": 0.94, "least_direct_gap_slope_with_log_volume_eV": null, "hydrostatic_bulk_modulus_GPa": 53.5}, "ground_state": {"method": "r²SCAN", "program": "dft", "energy_above_hull_meV_per_atom": 124, "band_gap_eV": 0.72, "band_gap_with_spin_orbit_eV": 0.63, "magnetic_order": "none"}, "notes_on_the_results": {"notes": ["With 2% less and more volume (steps of 0.02 in ln V), and the shape and atoms relaxed, the pressure changes by +1.12 and −1.02 GPa, which is a bulk modulus of 53.5 GPa.", "The r²SCAN gap changes by −19 meV when squeezed and by +19 meV when stretched, so dE/d ln V is 0.94 eV and dE/dP is −17.6 meV per GPa.", "The least direct gap changes by +2 meV when squeezed and by −28 meV when stretched. Those make no single slope. The squeezed side alone gives a dE/d ln V of −0.11 eV and the stretched side −1.41, and neither counts as a result.", "A slope of under 1 eV in the volume is within the method's error, so even its sign is unsure.", "The remaining notes are on the crystal's structure and ground state.", "At its size, the gap in r²SCAN is typically 20 to 40% too narrow, by our tests, and can be under half the real one."]}, "run_times": {"this_property": ["r²SCAN relaxation in a fixed cell, 3 runs (4 atoms, 7×7×7 k-mesh, 1 step): 6 s each on 4 vCPUs (AMD EPYC), summing to 18 s.", "r²SCAN single point with band energies, 3 runs (4 atoms, 6×6×6 k-mesh, bands at 23 k-points): 6 to 7 s each on 4 vCPUs (AMD EPYC), summing to 20 s.", "Together these used 2.5 vCPU-minutes."]}}